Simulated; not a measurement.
{"formula": "LiBF4·H2O", "space_group": "Pnna", "property": "core-level shift in X-ray photoemission", "of": {"line": "F 1s", "reference": "LiF, in space group 225"}, "method": {"name": "r²SCAN without spin–orbit coupling, with a core electron taken out of one atom in a supercell of 144 atoms, and the valence electrons relaxed (ΔSCF). Our own script subtracts the reference crystal's result", "program": "VASP 6.6.1, with our DFT code and pydefect 0.10.1 for a charged supercell's images", "known_error": "We have set no line of F against a measurement. Counted from the valence band's top, O's line in four ionic oxides came out 1.1 to 1.4 eV too high in our tests, and any such error in the reference's line makes this shift too low, unless this crystal shares it."}, "notes": ["The hole leaves the supercell charged. The screening part includes a correction of +0.97 eV for its periodic images, with the electrons' permittivity of 1.8 to 1.9 that our DFT code gives in r²SCAN.", "Counted from the valence band's top, as the known error's measurements of such crystals are too, a shift tells as much of that top as of the atom's charge. Counted from the Fermi level, as most spectra are, the line would lie higher by up to that top's real distance from the conduction band. The top is r²SCAN's, whose error differs between kinds of state, so a small shift between two crystals with unlike tops may be the functional's.", "The reference is counted from its valence band's top, so the shift is higher than it would be from its Fermi level, by up to its gap. The reference's hole is corrected for its periodic images, and that is subtracted with it.", "The sites of F are numbered as the structure lists them, and a value without a site is the mean over its atoms.", "A positive shift is a higher binding energy than the reference's. The initial-state part is from the level's depth in the ground state, and the screening part is positive where the hole is screened less well than in the reference. Satellites, vibrations and surfaces are left out.", "The level's depth is from the crystal's own cell, and the screening part from two runs of the supercell with the same settings, with the hole and without. There the hole's atom is a species of its own, and the others may have softer PAW files.", "The reference was calculated at its measured structure.", "The remaining notes are on the crystal's structure and ground state.", "The gap in r²SCAN is typically 20 to 30% too narrow, by our tests."], "structure": {"cell": {"a": 10.081, "b": 13.215, "c": 5.045}, "sites": [["Li", "4c", 0.25, 0, 0.0344], ["Li", "4d", 0.1315, 0.25, 0.25], ["H", "8e", 0.0314, 0.0999, 0.0305], ["H", "8e", 0.1234, 0.1465, 0.8222], ["B", "8e", 0.1284, 0.6252, 0.982], ["O", "8e", 0.1213, 0.1239, 0.0046], ["F", "8e", 0.0144, 0.6854, 0.9909], ["F", "8e", 0.127, 0.5573, 0.1945], ["F", "8e", 0.1302, 0.5713, 0.7416], ["F", "8e", 0.2419, 0.6862, 0.9959]], "relaxed_in": "r²SCAN", "starting_structure": "a calculated one from the Materials Project"}, "values": {"binding_energy_shift_eV": 1.87, "initial_state_part_eV": 1.52, "screening_part_eV": 0.35, "binding_energy_shift_by_site_eV": {"F1": 1.82, "F2": 1.87, "F3": 1.88, "F4": 1.89}, "initial_state_part_by_site_eV": {"F1": 1.48, "F2": 1.49, "F3": 1.57, "F4": 1.54}, "screening_part_by_site_eV": {"F1": 0.34, "F2": 0.38, "F3": 0.31, "F4": 0.36}, "counted_from": "the valence band's top", "reference_counted_from": "the valence band's top"}, "ground_state": {"method": "r²SCAN", "program": "our DFT code", "energy_above_hull_meV_per_atom": 0, "magnetic_order": "none"}, "notes_on_the_results": {"notes": ["Only the shift is given, since we have no measured line of the reference to set a scale."]}, "run_times": {"this_property": ["Our DFT code, r²SCAN DFPT permittivity and Born charges with their ground state (72 atoms, 16 k-points, further k-points of its own for the field's response): 40 s on 16 vCPUs (AMD EPYC).", "pydefect, image-charge correction, 2 runs: 1 to 2 s each on 4 vCPUs.", "Our DFT code, r²SCAN DFPT permittivity and Born charges with their ground state (2 atoms, 8×8×8 k-mesh, further k-points of its own for the field's response): 19 s on 4 vCPUs (Intel Xeon).", "Its runs, timed or not, include those on its reference."]}}